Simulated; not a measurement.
{"formula": "ScAu", "space_group": "Pm-3m", "property": "relaxed structure and ground state", "method": {"name": "SCAN", "program": "VASP 6.6.1", "in_general": "The crystal is relaxed with density functional theory in VASP, a plane-wave PAW code, using SCAN, a meta-GGA functional, with spin. DFT starts from a learned potential's guess (PET-MAD or PET-OMat) where that lies near the starting structure, and from the starting structure too where the guess goes far. A few collinear magnetic orders are tried wherever a moment survives, and the relaxation keeps the starting symmetry unless such an order lowers it. All this is at 0 K, for perfectly ordered crystals, without zero-point energy, spin–orbit coupling, a Hubbard U or long-range dispersion forces. VASP gives the energies, forces and stresses, and our own optimiser moves the atoms and the cell, with the stress corrected for the finite cutoff."}, "values": {"volume_Å3_per_atom": 18.87, "density_g_per_cm3": 10.64, "formation_energy_eV_per_atom": -1.069, "band_gap_eV": 0.0, "magnetic_order": "none"}, "structure": {"cell": {"a": 3.354}, "sites": [["Sc", "1a", 0, 0, 0], ["Au", "1b", 0.5, 0.5, 0.5]], "relaxed_in": "SCAN", "starting_structure": "a measured one from the Crystallography Open Database", "before_relaxation": {"space_group": "Pm-3m", "cell": {"a": 3.37}, "sites": [["Sc", "1a", 0, 0, 0], ["Au", "1b", 0.5, 0.5, 0.5]]}}, "measured": ["Measured at an unlisted temperature: a = 3.370 Å (Transactions of the Metallurgical Society of AIME 224, 1082, 1962; COD 1510291). The relaxed volume is 1.4% smaller."], "notes_on_the_results": {"notes": ["Relaxed ScAu: space group Pm-3m, 2 atoms in the primitive cell, 18.87 Å³ per atom, 10.64 g/cm³", "Neighbours: Sc has 8 Au at 2.90 Å and 6 Sc at 3.35 Å. Au has 8 Sc at 2.90 Å and 6 Au at 3.35 Å.", "Formation energy: −1.069 eV per atom, from hcp Sc (space group P6_3/mmc, ferromagnetic in SCAN, unlike the real metal) and fcc Au (space group Fm-3m).", "Magnetism: no moments. No lower state came from starting with parallel spins.", "Band gap (SCAN): none, so it is a metal. The density of states at the Fermi level, averaged over about 0.1 eV, is 0.54 per eV per atom."]}, "run_times": {"this_calculation": ["VASP, SCAN single point, 3 runs (2 atoms, light settings): from 25 s (108 k-points, spin-polarised) to 44 s (11×11×11 k-mesh, spin-polarised) on 4 vCPUs (Intel Xeon), summing to 98 s.", "The learned potential PET-OMat, finite-difference Hessian to precondition DFT's relaxation, 2 runs (2 atoms): 11 s each on 4 vCPUs (AMD EPYC).", "VASP, SCAN relaxation, 2 runs (2 atoms, 3 steps): 67 s (1,372 k-points) and 1.8 min (2,916 k-points) on 4 vCPUs (Intel Xeon).", "VASP, SCAN single point with band energies (2 atoms, 1,372 k-points, bands at 118 k-points): 56 s on 4 vCPUs (Intel Xeon).", "Together these used 23 vCPU-minutes."]}}